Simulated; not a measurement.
{"formula": "PtTe2S6", "space_group": "C2/m", "property": "lattice thermal conductivity", "of": {"temperature_K": 300}, "method": {"name": "the phonons' Boltzmann equation by relaxation times, with three-phonon and isotope scattering, and wave-like tunnelling between branches, on forces from r²SCAN+rVV10", "program": "The DFT code and phono3py 4.13, with our own scripts for the force constants", "known_error": "In our tests near 300 K, some in PBEsol, crystals that were too anharmonic for this method or had imaginary modes came out at 0.3 to 4 times the measured value."}, "notes": ["The crystal is taken as perfectly ordered, and any mixing of its elements on one kind of site, as in a solid solution, would usually lower the conductivity, and greatly if their masses differ widely.", "An element's sites are numbered in the order in which the structure lists them.", "Wavevectors q are in the reciprocal axes of the conventional cell.", "The values leave out spin–orbit coupling.", "The remaining notes are on the crystal's structure and ground state.", "Without spin–orbit coupling, a narrow gap in r²SCAN+rVV10 of a compound of Sb, Te, Hg or Tl can be too wide as well as too narrow."], "caution": "Some of these results are doubtful; see the notes after them.", "values": {"conductivity_W_per_m_K": null}, "structure": {"cell": {"a": 11.668, "b": 3.614, "c": 11.026, "beta": 112.3}, "sites": [["Pt", "2a", 0, 0, 0], ["Te", "4i", 0.3637, 0, 0.6812], ["S", "4i", 0.0383, 0, 0.8042], ["S", "4i", 0.3032, 0, 0.365], ["S", "4i", 0.3586, 0, 0.9107]], "relaxed_in": "r²SCAN+rVV10", "starting_structure": "a calculated one from the Alexandria database"}, "ground_state": {"method": "r²SCAN+rVV10", "program": "dft", "energy_above_hull_meV_per_atom": 68, "magnetic_order": "none"}, "notes_on_the_results": {"notes": ["The conductivity isn't settled, since the fitted force constants give imaginary phonons, among them a long sound wave of 6i cm⁻¹ at q = (0, 1/19, 0) (in the Brillouin zone of C2/m), with 40% of its kinetic energy on Te, 31% on S (10% on S2 and 10% on S1) and 30% on Pt, which may be the fit's error or a real instability.", "With the imaginary modes simply left out, phono3py gives 5.4 W/(m K) at 300 K, as a mean over directions, with principal values from 0.88 to 14. That is by relaxation times and tunnelling, and without four-phonon scattering. It may be far off, and counts as no value. In our test in DFT, five real crystals with modes of up to 110i cm⁻¹ came out at 0.3 to 1.9 times their measured conductivities.", "In its harmonic spectrum, by frozen waves, a mode at Γ or on the zone's boundary is too soft, beside the calculation's noise, to be sure of its frequency or that it's real."]}, "run_times": {"this_property": ["Drawing of randomly displaced supercells: 2 s on 4 vCPUs (AMD EPYC).", "r²SCAN+rVV10 single point, 146 runs: from 4 s (27 atoms, 12 k-points) to 24 s (45 atoms, 10 k-points) on 16 vCPUs, summing to 22 min.", "r²SCAN+rVV10 single point, 16 runs (27 atoms): from 8 s (2×2×2 k-mesh) to 24 s (10 k-points) on 4 vCPUs, summing to 3.8 min.", "r²SCAN DFPT permittivity and Born charges with their ground state (9 atoms, 135 k-points, further k-points of its own for the field's response): 31 s on 16 vCPUs (Intel Xeon).", "phono3py, harmonic phonons, after a fit of force constants to given forces (9 atoms, 950 q-points): 54 s on 16 vCPUs (AMD EPYC).", "phono3py, phonon Boltzmann transport by relaxation times with three-phonon scattering, after a fit of force constants to given forces (9 atoms, 950 q-points): 3.2 min on 16 vCPUs (AMD EPYC).", "Together these used 7.3 vCPU-hours."]}}